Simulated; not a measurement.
{"formula": "Mg5Au2Sn2", "space_group": "Cmce", "property": "Bader charges", "method": {"name": "r²SCAN, with Bader's analysis of the density", "program": "our DFT code", "known_error": "In our tests on over 100 crystals, our DFT code's and VASP's mean charges of an element differed by 0.01 e in the median, and by about 0.3 e at most, in perchlorates, where our DFT code's match a calculation with all the electrons."}, "notes": ["A Bader charge is not an oxidation state: in a salt it's usually smaller, and in an alloy it also counts how the atoms share the space.", "Our own script averages the atoms' charges, and gives any maximum of the density on a bond between two like atoms of a non-metal or metalloid to those atoms.", "Electrons between the atoms, as in an electride, count as an atom's unless the density has a maximum there.", "The values leave out spin–orbit coupling."], "structure": {"cell": {"a": 14.549, "b": 7.335, "c": 7.395}, "sites": [["Mg", "4a", 0, 0, 0], ["Mg", "16g", 0.1204, 0.1603, 0.3374], ["Au", "8f", 0, 0.1382, 0.6384], ["Sn", "8d", 0.2117, 0, 0]], "relaxed_in": "r²SCAN", "starting_structure": "a calculated one from the Alexandria database"}, "values": {"mean_charges_e": {"Mg": 1.55, "Au": -2.23, "Sn": -1.64}, "mean_basin_volumes_Å3": {"Mg": 7.0, "Au": 36.6, "Sn": 44.6}}, "ground_state": {"method": "r²SCAN", "program": "our DFT code", "energy_above_hull_meV_per_atom": 98, "magnetic_order": "none"}, "run_times": {"this_property": ["Our DFT code, r²SCAN single point with Bader charges (18 atoms, 300 k-points): 19 s on 16 vCPUs (Intel Xeon)."]}}